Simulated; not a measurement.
{"formula": "Sc4GaAsTe2", "space_group": "P2/m", "property": "Bader charges", "method": {"name": "r²SCAN, with Bader's analysis of the density", "program": "our DFT code", "known_error": "In our tests on over 100 crystals, our DFT code's and VASP's mean charges of an element differed by 0.01 e in the median, and by about 0.3 e at most, in perchlorates, where our DFT code's match a calculation with all the electrons."}, "notes": ["A Bader charge is not an oxidation state: in a salt it's usually smaller, and in an alloy it also counts how the atoms share the space.", "Our own script averages the atoms' charges, and gives any maximum of the density on a bond between two like atoms of a non-metal or metalloid to those atoms.", "Electrons between the atoms, as in an electride, count as an atom's unless the density has a maximum there.", "The values leave out spin–orbit coupling."], "structure": {"cell": {"a": 6.987, "b": 3.966, "c": 7.09, "beta": 108.74}, "sites": [["Sc", "2m", 0.2574, 0, 0.7847], ["Sc", "2n", 0.2399, 0.5, 0.2226], ["Ga", "1a", 0, 0, 0], ["As", "1e", 0.5, 0.5, 0], ["Te", "1f", 0, 0.5, 0.5], ["Te", "1g", 0.5, 0, 0.5]], "relaxed_in": "r²SCAN", "starting_structure": "a calculated one from the Alexandria database"}, "values": {"mean_charges_e": {"Sc": 1.58, "Ga": -1.85, "As": -1.81, "Te": -1.32}, "mean_basin_volumes_Å3": {"Sc": 12.1, "Ga": 31.6, "As": 31.8, "Te": 37.1}}, "ground_state": {"method": "r²SCAN", "program": "our DFT code", "energy_above_hull_meV_per_atom": 60, "magnetic_order": "none"}, "run_times": {"this_property": ["Our DFT code, r²SCAN single point with Bader charges (8 atoms, 480 k-points): 13 s on 16 vCPUs (AMD EPYC)."]}}